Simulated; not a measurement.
{"formula": "LuGaO3", "space_group": "P6_3/mmc", "property": "orbital make-up of the electronic states", "method": {"name": "r²SCAN, with Löwdin's projections of the states", "program": "our DFT code", "known_error": "In our tests on 61 crystals, our DFT code and VASP agreed within 0.05 eV on a centre and 1 point on a share nine times in ten, but another choice of orbitals often changes a share by 10 to 60% of itself, and typically moves a centre by 0.1 eV, or by 0.3 for an early metal's d and 0.7 for a metal's p."}, "notes": ["Our DFT code projects the states on free atoms' orbitals, made orthogonal by Löwdin's method, and our own script averages over energy, so counts and shares are approximate.", "A shell's centre is the mean energy of the middle 80% of its filled states, over all its element's atoms, and its marks are the means around their 10% and 90% points. Its count includes its share of the bonds, so a formally empty shell has one too.", "What a shell has below the lowest energy that is counted, as in the 2s bands of N, O and F, is left out, so its count can be short.", "Energies are from the valence-band top, and states are counted down to −12 eV, or −17 for Ga 4s. A shell may have gaps between its marks, so its centre is a mean and needn't be a level. Weight in a distant band can pull a mark far out, and the centre too.", "The shares of the highest filled and the lowest empty state are means over any states that are degenerate with them. Those within 0.3 eV can differ, since a flatter band nearby can outweigh that state.", "The d shell of Lu is wide enough to take in part of the neighbours' states, so its weight in the filled states can be too high.", "r²SCAN puts Lu's filled 4f levels too high, so their centre is too shallow, and their share of the highest filled states can be too high.", "These states are calculated without spin–orbit coupling, which would split Lu 4f.", "The remaining notes are on the crystal's structure and ground state.", "Another structure of this formula, one from the Materials Project in space group P6_3cm, lies 23 meV per atom below the crystal.", "The gap in r²SCAN is typically 20 to 30% too narrow, by our tests."], "caution": "Some of these results are doubtful; see the notes after them.", "structure": {"cell": {"a": 3.432, "c": 11.675}, "sites": [["Lu", "2a", 0, 0, 0], ["Ga", "2c", "1/3", "2/3", 0.25], ["O", "2b", 0, 0, 0.25], ["O", "4f", "1/3", "2/3", 0.087]], "relaxed_in": "r²SCAN", "starting_structure": "a calculated one from the Alexandria database"}, "values": {"filled_shells": {"Lu 5d": {"electrons_per_atom": 1.2, "centre_eV": -3.01, "lower_mark_eV": -4.8, "upper_mark_eV": -1.3}, "Lu 4f": {"electrons_per_atom": 14.0, "centre_eV": -1.78, "lower_mark_eV": -2.3, "upper_mark_eV": -1.2}, "Ga 4s": {"electrons_per_atom": 0.5, "centre_eV": -5.83, "lower_mark_eV": -6.4, "upper_mark_eV": -3.9}, "Ga 4p": {"electrons_per_atom": 0.7, "centre_eV": -3.71, "lower_mark_eV": -5.2, "upper_mark_eV": -1.9}, "O 2p": {"electrons_per_atom": 4.9, "centre_eV": -2.47, "lower_mark_eV": -4.9, "upper_mark_eV": -0.6}}, "shares_within_0.3_eV_of_the_valence_band_top_percent": {"O 2p": 83, "Lu 4f": 14, "Lu 5d": 1, "the rest": 2}, "shares_within_0.3_eV_of_the_conduction_band_bottom_percent": {"Ga 4s": 46, "O 2p": 10, "Ga 4p": 2, "Lu 5d": 1, "the rest": 41}, "shares_of_the_highest_filled_state_percent": {"O 2p": 87, "Lu 4f": 12, "the rest": 1}, "shares_of_the_lowest_empty_state_percent": {"Ga 4s": 48, "O 2p": 7, "Lu 5d": 1, "the rest": 45}}, "ground_state": {"method": "r²SCAN", "program": "our DFT code", "energy_above_hull_meV_per_atom": 36, "magnetic_order": "none"}, "notes_on_the_results": {"notes": ["The rest of the states lies in shells that aren't named, such as most elements' outer s, or in no orbital, as between the atoms. At the conduction-band bottom it is so large that the named shells are a poor description. Most metals' empty p shells aren't projected on, so their neighbours' counts and shares take in part of that weight."]}, "run_times": {"this_property": ["Our DFT code, r²SCAN single point with density of states (10 atoms, 243 k-points, 1,805-point k-mesh for the density of states): 8 s on 16 vCPUs (AMD EPYC)."]}}